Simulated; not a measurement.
{"fragment": "SiH2I", "formula": "SiH2I", "covered_by": "Si*, 18 in the cell, or 14.5 a nm²", "face": "tetragonal WSi₂(112)", "about": "Part of a network of reactions for the thermal atomic layer deposition of WSi2 on itself. The slab was cut from the crystal at rev-vdW-DF2's lattice (a = 3.226, c = 7.858 Å), and is 8.4 Å thick, with its lowest 57% of atoms held and Si outermost. In rev-vdW-DF2 it had the lowest surface energy of 19 endings of 9 low-index faces that aren't polar, each in its smallest cell, at chemical potentials midway between those of the film's equilibria with its two neighbouring solids. In rev-vdW-DF2's tests of this slab with Cl, CO and an adatom, a finer k-mesh than the energies' moved an energy of adsorption by up to 0.005 eV (0.3%), a wider cell (where the site was the same) by 0.04 eV (2.4%), and more held layers by 0.09 eV (5.5%), where the percentages are of those energies' mean size. Its outer atoms shift off their symmetric places, in patterns that lie within 0.02 eV a cell of one another. The film is taken to be this form of the crystal, though it may grow in another, or be amorphous.", "method": "Plane-wave PAW DFT in our DFT code. rev-vdW-DF2 made the structures and vibrations, from starts that learned potentials proposed, and r²SCAN+rVV10, optB88-vdW and RPBE are single points on those structures. optB88-vdW is close kin to rev-vdW-DF2, so their agreement shows little. RPBE has no dispersion, so it binds large fragments too weakly, to the slab and to each other. A star marks what is adsorbed. Energies are electronic, with no zero-point energy unless they say so. PET-MAD ran with D3 dispersion. The slab is W24Si60, with its lowest 48 atoms held, in a cell of 1.24 nm² by 27.5 Å, with a dipole correction. Its k-mesh is 2×2 shifted for structures and 3×3 for energies, which are extrapolated from a Gaussian smearing of 0.2 eV. Each energy had a search for lower electronic states. rev-vdW-DF2's also tested for a magnet, and the other methods have spin only where it found one. In a bond or a structure the slab's atoms are marked (s) and the layer's (l), and z is from the slab's highest atom under the layer alone. Atoms count as bonded within 1.22 times the sum of their covalent radii plus 0.1 Å, and hollows of different stacking aren't told apart. Wavenumbers are with the slab held still, so by the reduced mass the stretch of a bond to one of its atoms is too low, by up to about half where that atom is much the lighter. The layer is held still too, so the stretch of a heavy atom's bond to one of its light atoms can be several times too low. The layer serves as the surface. Its atoms stay near their places in the lowest arrangement found in which all touch the slab, and none of the slab's moves by over about 1.8 Å. Each energy is taken against that layer alone. Whatever the equation names is added to the whole layer. Whether such a layer would form, or last at a process's temperature, isn't tested here.", "the_layer_alone_in_rev-vdW-DF2": {"copies_by_their_bonds": {"Si to 1 Si": 7, "Si to 2 Si and 1 W": 6, "Si to 2 Si": 2, "Si to 1 Si and 1 W": 1, "Si to 3 Si and 1 W": 1, "Si to 3 Si": 1}, "contacts_of_bonding_length_between_copies": {"Si–Si": 27}, "it_rebuilds_the_face": "It moves atoms of the slab by up to about 1.4 Å."}, "known_errors": ["Against 9 binding energies of H, O and small molecules on Ru, Rh and Ir, derived from measurements, the mean absolute error was 0.33 eV (29% of the mean size) in rev-vdW-DF2, 0.49 (43%) in r²SCAN+rVV10, 0.33 (29%) in optB88-vdW and 0.29 (25%) in RPBE. In rev-vdW-DF2, all of them were too strong. RPBE's error is mostly that of NH₃ and two alkanes, which it binds too weakly or not at all. In rev-vdW-DF2, 7 differences between them of over 0.2 eV (0.61 on average) were 25% off, and 100% had the right sign. So rev-vdW-DF2 missed our pass mark (0.2 eV and 25%, with differences under 50% off and 85% right in sign). Trends between faces are barely tested. No measured case had a halogen, a precursor or a large ligand, or was on Mo or a compound.", "That check is of clean faces. Among spectators only two values were checked, water's binding among O on Ru and CO's barrier to burning among O on Rh (with 0.44 of a layer, against the measured 0.5), and the mean absolute error was 0.18 eV (20% of the mean size) in rev-vdW-DF2, 0.33 (37%) in r²SCAN+rVV10, 0.18 (21%) in optB88-vdW and 0.27 (30%) in RPBE. These are too few for a pass.", "A lower arrangement may exist. A fragment that is no step's reactant has seldom had such a start.", "Of 161 random states and tops on covered faces, a search twice as long from another seed found one lower by over 0.1 eV for 29 (18%), by 1.12 eV at most, and only a higher one for 25. It found one for 1 of the 2 that had none.", "In 14 random cases with no spin in the narrower cells, VASP's r²SCAN+rVV10 gave the saddles' heights over their two ends within 0.008 eV of this program's on average (1.0% of their mean size), and 0.04 eV at worst."], "search": "The learned potential PET-MAD relaxed 40 starts, and then 16 changes to the lowest. Another learned potential relaxed the lowest again, with more starts. DFT relaxed 5 of the proposed structures.", "reaction": "SiH4(g) + HI(g) → SiH2I* + 1.5 H2(g)", "its_energy_eV": {"covered": {"rev-vdW-DF2": -1.79, "r²SCAN+rVV10": -1.93, "optB88-vdW": -1.86, "RPBE": -1.03, "range": "0.90 eV, 54% of their mean size (0.14 eV without RPBE)", "signs": "agree"}}, "in_rev-vdW-DF2": {"bonded": "Si to 1 Si", "bonds_to_the_slab_Å": {"Si1–Si(l)": [2.35]}, "own_bonds_Å": {"Si1–H2": 1.5, "Si1–H3": 1.49, "Si1–I4": 2.49}, "bader_charge_e": -0.07, "bader_charges_e": {"Si1": 1.7, "H2": -0.63, "H3": -0.63, "I4": -0.51}, "work_function_eV": {"the_layer_alone": 4.77, "with_it": 4.73}, "wavenumbers_cm-1": "20 30 61 96 261 343 413 600 698 881 2113 2138", "structure_Å": "Si1 0.00 0.00 4.03; H2 0.58 -0.89 5.09; H3 -1.49 -0.02 4.15; I4 0.75 2.30 4.63; Si(l) 0.78 -0.74 1.93"}, "notes": ["So that value says nothing of the layer's effect, and isn't given."], "doubts": ["Some of these results are doubtful; see the notes after them."], "notes_on_the_results": {"doubts": ["In rev-vdW-DF2 2 of 5 starts of SiH2I* didn't stay as they were. The lowest of those became SiH2* + I*, 0.88 eV below the given state, which may be short-lived."]}, "run_times": ["a search for a fragment's layers with the learned potential PET-MAD (113 atoms): 3,032 s on 16 vCPUs (AMD EPYC).", "anneals by molecular dynamics, and relaxations with a learned potential, and not DFT (102 atoms): 103 s on one shared H100.", "relaxations with a learned potential, and not DFT, 2 runs (102 to 106 atoms): 2 to 15 s each on one shared H100.", "rev-vdW-DF2 relaxation of a slab in our DFT code, 10 runs (102 to 106 atoms): 54 to 358 s each on 16 vCPUs (AMD EPYC, Intel Xeon).", "rev-vdW-DF2 single point on a slab in our DFT code, with a search for lower electronic states, 4 runs (102 to 106 atoms): 28 to 286 s each on 16 vCPUs (AMD EPYC).", "a search for a fragment's poses with the learned potential PET-MAD (106 atoms): 255 s on 16 vCPUs (Intel Xeon).", "r²SCAN+rVV10 single point on a slab in our DFT code, with a search for lower electronic states, 2 runs (102 to 106 atoms): 129 to 154 s each on 16 vCPUs (AMD EPYC).", "optB88-vdW single point on a slab in our DFT code, with a search for lower electronic states, 2 runs (102 to 106 atoms): 45 to 50 s each on 16 vCPUs (AMD EPYC).", "RPBE single point on a slab in our DFT code, with a search for lower electronic states, 2 runs (102 to 106 atoms): 51 s each on 16 vCPUs (AMD EPYC, Intel Xeon).", "rev-vdW-DF2 force constants of an adsorbate by finite differences in our DFT code (106 atoms): 309 s on 16 vCPUs (AMD EPYC)."]}